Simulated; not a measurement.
{"formula": "C4H10N2O10Zn", "space_group": "C2/c", "property": "surface energy and band edges", "of": {"face": "(1 1 0)", "termination": "O, with O at 0.13 Å and N at 0.26 Å beneath it as cut"}, "method": {"name": "r²SCAN+rVV10 on a slab", "program": "dft"}, "notes": ["The slab is bare and stoichiometric. A learned potential (PET-OMat) chose its cut and starting positions, from which r²SCAN+rVV10 relaxed it.", "The remaining notes are on the crystal's structure and ground state.", "The gap in r²SCAN+rVV10 is typically 20 to 30% too narrow, by our tests."], "caution": "Some of these results are doubtful; see the notes after them.", "structure": {"cell": {"a": 13.507, "b": 7.086, "c": 9.852, "beta": 91.21}, "sites": [["N", "8f", 0.1539, 0.0829, 0.2736], ["H", "8f", 0.0295, 0.3759, 0.1209], ["H", "8f", 0.0617, 0.172, 0.4865], ["H", "8f", 0.1621, 0.2599, 0.9862], ["H", "8f", 0.174, 0.3561, 0.7622], ["H", "8f", 0.1711, 0.5117, 0.9788], ["Zn", "4e", 0, 0.8125, 0.25], ["C", "8f", 0.0238, 0.4031, 0.0116], ["C", "8f", 0.1259, 0.3893, 0.9512], ["O", "8f", 0.0392, 0.2658, 0.5526], ["O", "8f", 0.0807, 0.0311, 0.3474], ["O", "8f", 0.1107, 0.3827, 0.8062], ["O", "8f", 0.1574, 0.0241, 0.1563], ["O", "8f", 0.2176, 0.1885, 0.3252]], "relaxed_in": "r²SCAN+rVV10", "starting_structure": "a measured one from the Crystallography Open Database", "slab": {"atoms": 108, "thickness_A": 12.5, "surface_cell": {"a": 7.63, "b": 9.85, "gamma": 91.1}}}, "values": {"surface_energy_J_per_m2": null, "ionisation_energy_eV": null, "electron_affinity_eV": null}, "ground_state": {"method": "r²SCAN+rVV10", "program": "dft", "energy_above_hull_meV_per_atom": 477, "magnetic_order": "none"}, "notes_on_the_results": {"notes": ["More than 3.5 Å below the face, neighbouring atoms move 0.6 Å against each other as the slab relaxes, so it may no longer be a piece of this crystal. So its figures are unreliable, and none is given as a value.", "The cut breaks 2.7 Zn–O (2.11 Å) bonds per nm², besides 2.7 H···O (1.72 Å) hydrogen bonds, for the two new faces together."], "on_the_method": {"known_error": "None applies, since it gives no value."}}, "run_times": {"this_property": ["The learned potential PET-OMat, first guess at the structure, which DFT may not use (54 atoms): 20 s on 4 vCPUs (AMD EPYC).", "The learned potential PET-OMat, screening and relaxations of candidate slabs, 4 runs: from 3.0 min (at most 128 atoms, 1 face) to 14 min (at most 200 atoms, 5 faces) on 16 vCPUs (AMD EPYC), summing to 33 min.", "r²SCAN+rVV10 relaxation in a fixed cell, 5 runs (cell with vacuum): from 63 s (108 atoms, 6 k-points, 14 steps) to 3.0 min (162 atoms, 9 k-points, 10 steps) on 16 vCPUs (Intel Xeon), summing to 7.9 min.", "r²SCAN+rVV10 single point, 11 runs: from 9 s (54 atoms, 3×3×3 k-mesh) to 66 s (162 atoms, 9 k-points, cell with vacuum) on 16 vCPUs, summing to 4.1 min.", "r²SCAN+rVV10 single point with band energies, 4 runs: from 8 s (54 atoms, 18 k-points, bands at 1 k-point) to 2.0 min (162 atoms, 9 k-points, bands at 20 k-points, cell with vacuum) on 16 vCPUs (Intel Xeon), summing to 3.5 min.", "HSE06 single point with band energies (54 atoms, 18 k-points, bands at 2 k-points): 47 s on 16 vCPUs (Intel Xeon).", "HSE06 single point, 2 runs (108 atoms, 4 k-points, cell with vacuum): 81 to 89 s each on 16 vCPUs (Intel Xeon).", "Together these used 14 vCPU-hours.", "These runs were for 3 cuts of its faces together."]}}